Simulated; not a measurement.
{"formula": "ZnTa2O6", "space_group": "Imm2", "property": "lattice thermal conductivity", "of": {"temperature_K": 300}, "method": {"name": "the phonons' Boltzmann equation with three-phonon, four-phonon and isotope scattering, and wave-like tunnelling between branches, on forces from r²SCAN", "program": "The DFT code, phono3py 4.13 and FourPhonon 1.3, with our own scripts for the force constants", "known_error": "In our test of r²SCAN near 300 K on 7 crystals with such strongly damped phonons, it was typically a factor of 1.4 from the measured value, and mostly too low."}, "notes": ["The crystal is taken as perfectly ordered, and any mixing of its elements on one kind of site, as in a solid solution, would usually lower the conductivity, and greatly if their masses differ widely.", "The conductivity is a mean over directions, for the perfect lattice as it is at 0 K, whether or not that survives to this temperature.", "The force constants were fitted to the forces in 158 randomly displaced supercells, with Born charges found by perturbation theory with r²SCAN.", "The strongest bonds set the cubic forces' share, which says little of a loosely held atom.", "The carriers' medians are weighted by the heat that each mode carries, and that of the free path needn't be the product of the other two. These medians follow whichever modes still carry the heat, so more scattering can raise them.", "Branches are counted from the lowest at each wavevector.", "The phonons' mesh has 1,134 wavevectors, and a listed mode's share of the heat is that of all its equivalent wavevectors together. The modes nearest Γ also stand for the longer waves that the mesh misses, so their shares, and those of the lowest frequencies, depend on the mesh.", "Tunnelling between branches is in the conductivity, and is left out of the shares of the heat and of the medians.", "An element's sites are numbered in the order in which the structure lists them.", "Wavevectors q are in the reciprocal axes of the conventional cell. After ≡ comes the shortest equivalent one.", "The values leave out spin–orbit coupling.", "The remaining notes are on the crystal's structure and ground state.", "In a wide-gap oxide of Ti, V, Nb, Ta, Mo or W, the gap in r²SCAN is typically 0 to 15% below the measured edge of absorption, by our tests."], "caution": "Some of these results are doubtful; see the notes after them.", "values": {"conductivity_W_per_m_K": 4.7, "conductivity_by_axis_W_per_m_K": {"a": 5.2, "b": 5.3, "c": 3.5}, "isotopically_pure_conductivity_W_per_m_K": 4.7, "conductivity_in_100_nm_grains_W_per_m_K": 3.7, "conductivity_by_axis_within_one_100_nm_grain_W_per_m_K": {"a": 4.3, "b": 4.2, "c": 2.6}, "frequency_below_which_heat_is_carried_in_100_nm_grains_cm-1": {"50%": 85, "90%": 271}, "percent_of_heat_by_the_lowest_three_branches_in_100_nm_grains": 64, "lattice_thermal_diffusivity_mm2_per_s": 1.8, "isochoric_heat_capacity_MJ_per_m3_K": 2.64, "heat_carriers": {"median_free_path_nm": 13, "median_speed_km_per_s": 3.0, "median_lifetime_ps": 3.9, "percent_of_heat_capacity_that_carries_half_the_heat": 1.7}, "frequency_below_which_heat_is_carried_cm-1": {"50%": 67, "90%": 224}, "percent_of_heat_by_frequency_cm-1": {"0 to 50": 29, "50 to 100": 42, "100 to 150": 13, "150 to 200": 4, "200 to 250": 3, "250 to 300": 2, "300 to 350": 2, "over 350": 5}, "percent_of_heat_by_branch": {"1": 20, "2": 31, "3": 20, "4": 7, "5": 6, "6": 3, "7 to 27": 13}, "modes_that_carry_the_most_heat": [{"branch": 2, "at": "q = (0, 1/7, 0)", "equivalent_wavevectors": 2, "frequency_cm-1": 20, "speed_km_per_s": 3.0, "lifetime_ps": 190, "percent_of_heat": 4.8}, {"branch": 3, "at": "q = (0, 0, 1/9)", "equivalent_wavevectors": 2, "frequency_cm-1": 43, "speed_km_per_s": 5.9, "lifetime_ps": 31, "percent_of_heat": 3.6}, {"branch": 2, "at": "q = (1/9, 0, 1/9)", "equivalent_wavevectors": 4, "frequency_cm-1": 30, "speed_km_per_s": 3.0, "lifetime_ps": 53, "percent_of_heat": 2.5}, {"branch": 3, "at": "q = (1/9, 0, 0)", "equivalent_wavevectors": 2, "frequency_cm-1": 46, "speed_km_per_s": 6.9, "lifetime_ps": 16, "percent_of_heat": 2.2}, {"branch": 3, "at": "q = (1/9, 0, 1/9)", "equivalent_wavevectors": 4, "frequency_cm-1": 62, "speed_km_per_s": 6.2, "lifetime_ps": 10.0, "percent_of_heat": 2.1}, {"branch": 3, "at": "q = (0, 1/7, 1/9)", "equivalent_wavevectors": 4, "frequency_cm-1": 56, "speed_km_per_s": 5.9, "lifetime_ps": 11, "percent_of_heat": 2.1}, {"branch": 2, "at": "q = (1/9, 0, 0)", "equivalent_wavevectors": 2, "frequency_cm-1": 24, "speed_km_per_s": 3.7, "lifetime_ps": 49, "percent_of_heat": 2.0}, {"branch": 2, "at": "q = (0, 1/7, 1/9)", "equivalent_wavevectors": 4, "frequency_cm-1": 37, "speed_km_per_s": 3.7, "lifetime_ps": 18, "percent_of_heat": 1.3}], "heat_capacity_weighted_anharmonic_linewidth_percent_of_frequency": 4.3, "cubic_forces_at_classical_thermal_displacements_percent_of_harmonic": 14, "four_phonon_percent_of_heat_carrying_phonons_scattering": 10, "tunnelling_percent_of_conductivity": 11}, "structure": {"cell": {"a": 5.625, "b": 7.483, "c": 5.152}, "sites": [["Zn", "2a", 0, 0, 0], ["Ta", "4d", 0, 0.2562, 0.4681], ["O", "2a", 0, 0, 0.6196], ["O", "2b", 0, 0.5, 0.352], ["O", "8e", 0.2277, 0.1842, 0.1815]], "relaxed_in": "r²SCAN", "starting_structure": "a calculated one from the Materials Project"}, "ground_state": {"method": "r²SCAN", "program": "dft", "energy_above_hull_meV_per_atom": 47, "magnetic_order": "none"}, "notes_on_the_results": {"notes": ["The conductivity would be 11% higher without four-phonon scattering, and 2% lower in the relaxation-time approximation.", "Our own correction for the longest sound waves, which phono3py's mesh samples poorly, gives 10% of the conductivity.", "The grains' walls are taken to scatter every phonon. The conductivity in grains includes 0.53 W/(m K) of tunnelling, which was calculated again with the walls' scattering added to the modes' widths. The values by axis within one grain include tunnelling.", "Tunnelling isn't calculated again for the mean values without four-phonon scattering and with one isotope of each element, but is held at 0.52 W/(m K).", "By the fitted force constants, the lowest optical mode at Γ is 81 cm⁻¹, with 100% of its kinetic energy on O (100% on O3); and the lowest mode of the waves that double the cell, at the zone-boundary point q = (0, 0, 1) ≡ (0, 1, 0), is 41 cm⁻¹, moving the atoms mostly along b, with 99% of its kinetic energy on Ta. A mode can be low because its atoms are heavy, so these shares needn't show which atom is held most loosely.", "At 300 K its phonons are strongly damped. Heat then also shifts their frequencies, which is left out, and can change the value by a third or more.", "A separate calculation of its harmonic spectrum, by frozen waves, found no imaginary mode at its own wavevectors.", "The remaining notes are on the crystal's structure and ground state.", "The crystal's relaxation began in space group Pmn2_1 with 18 atoms in the primitive cell, and ended within 0.03 Å of the higher symmetry of space group Imm2.", "The crystal lies 47 meV per atom above another structure of this formula, a measured one (COD 2002311) in space group Pbcn."]}, "run_times": {"this_property": ["Drawing of randomly displaced supercells: 1 s on 4 vCPUs (Intel Xeon).", "r²SCAN single point, 160 runs: from 4 s (27 atoms, 9 k-points) to 52 s (45 atoms, 9 k-points) on 4 vCPUs, summing to 57 min.", "r²SCAN single point, 2 runs (45 atoms, 12 k-points): 10 to 17 s each on 16 vCPUs.", "r²SCAN DFPT permittivity and Born charges with their ground state (9 atoms, 75 k-points, further k-points of its own for the field's response): 50 s on 4 vCPUs (Intel Xeon).", "phono3py and FourPhonon, phonon Boltzmann transport with three-phonon scattering and randomly sampled four-phonon processes, after a fit of force constants to given forces (9 atoms, 1,134 three-phonon q-points): 3.4 min on 16 vCPUs (AMD EPYC).", "Together these used 4.9 vCPU-hours."]}}